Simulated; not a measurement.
{"formula": "Ca3La3(BO3)5", "space_group": "P6_3mc", "property": "Bader charges", "method": {"name": "r²SCAN, with Bader's analysis of the density", "program": "our DFT code", "known_error": "In our tests on over 100 crystals, our DFT code's and VASP's mean charges of an element differed by 0.01 e in the median, and by about 0.3 e at most, in perchlorates, where our DFT code's match a calculation with all the electrons."}, "notes": ["A Bader charge is not an oxidation state: in a salt it's usually smaller, and in an alloy it also counts how the atoms share the space.", "Our own script averages the atoms' charges, and gives any maximum of the density on a bond between two like atoms of a non-metal or metalloid to those atoms.", "The remaining notes are on the crystal's structure and ground state.", "The gap in r²SCAN is typically 20 to 30% too narrow, by our tests."], "values": {"mean_charges_e": {"Ca": 1.6, "La": 2.24, "B": 2.41, "O": -1.57}, "mean_basin_volumes_Å3": {"Ca": 11.0, "La": 17.5, "B": 1.6, "O": 14.2}}, "structure": {"cell": {"a": 10.52, "c": 6.393}, "sites": [["Ca", "6c", 0.473, 0.527, 0], ["La", "6c", 0.1563, 0.8437, 0.3202], ["B", "2a", 0, 0, 0.4852], ["B", "2b", "1/3", "2/3", 0.3355], ["B", "6c", 0.1989, 0.8011, 0.7863], ["O", "6c", 0.0754, 0.9246, 0.9786], ["O", "6c", 0.2265, 0.7735, 0.9839], ["O", "6c", 0.4096, 0.5904, 0.3351], ["O", "12d", 0.0724, 0.3738, 0.685]], "relaxed_in": "r²SCAN", "starting_structure": "a measured one from the Crystallography Open Database"}, "ground_state": {"method": "r²SCAN", "program": "our DFT code", "energy_above_hull_meV_per_atom": 0, "magnetic_order": "none"}, "run_times": {"this_property": ["Our DFT code, r²SCAN single point with Bader charges (52 atoms, 96 k-points): 42 s on 16 vCPUs (AMD EPYC)."]}}